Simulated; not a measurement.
{"formula": "CdZn3S4", "space_group": "P-43m", "property": "point defect", "of": {"defect": "N on S's site"}, "method": {"name": "r²SCAN supercell at one k-point, searched from several starting structures in PBEsol, corrected for its size, and set against HSE06's band edges", "program": "VASP 6.6.1, with our DFT code for the band edges and the permittivity, and pydefect 0.10.1 for the correction", "known_error": "Twenty-four acceptors' levels were 0.26 eV from measured ones on average, and mostly too deep; formation energies were 0.5 eV off for Schottky and Frenkel pairs, nearly all in halides, and a like calculation of neutral oxygen vacancies was 0.8 eV off."}, "notes": ["N₂ is taken as no richer than at 1000 K and 1 bar, and all else is at 0 K.", "The remaining notes are on the crystal's structure and ground state.", "The gap in r²SCAN is typically 20 to 30% too narrow, by our tests."], "caution": "Some of these results are doubtful; see the notes after them.", "structure": {"cell": {"a": 5.511}, "sites": [["Cd", "1a", 0, 0, 0], ["Zn", "3c", 0, 0.5, 0.5], ["S", "4e", 0.2625, 0.2625, 0.2625]], "relaxed_in": "r²SCAN", "starting_structure": "a calculated one from the Materials Project"}, "values": {"host_band_gap_eV": 2.94, "stable_charges": [2, 0, -1], "further_charges_may_be_stable": true, "transition_levels": [{"charges": "+2/0", "above_valence_band_eV": 0.01, "below_conduction_band_eV": 2.93}, {"charges": "0/-1", "above_valence_band_eV": 0.59, "below_conduction_band_eV": 2.35}], "formation_energy_with_fermi_level_at_valence_band_top_eV": {"+3": 3.33, "+2": 3.09, "+1": 3.19, "0": 3.1, "-1": 3.69}, "formation_energy_with_fermi_level_in_mid_gap_eV": 2.22, "growth_for_these_energies": {"favours_the_defect": "most", "chemical_potentials_from_elements_at_0_K_eV": {"N": -1.03, "S": -1.62}, "in_equilibrium_with": ["the phases into which the crystal would decompose, in its place", "elemental Cd", "N₂ gas at 1000 K and 1 bar", "solid CdS from the Materials Project"]}, "unpaired_electrons": {"+2": 1, "0": 1, "-1": 0}, "capture_of_a_carrier": {"charge_before": 0, "captures": "electron", "zero_phonon_line_eV": 2.35, "relaxation_energy_eV": 0.45, "mean_phonon_energy_meV": 34, "huang_rhys_factor": 13.2, "classical_barrier_to_nonradiative_capture_eV": 2.01, "emission_peak_if_radiative_eV": 1.9, "emission_width_at_300_K_eV": 0.38}}, "ground_state": {"method": "r²SCAN", "program": "our DFT code", "energy_above_hull_meV_per_atom": 18, "magnetic_order": "none"}, "notes_on_the_results": {"notes": ["Charges from +3 to −1 were calculated, in a supercell of 48 atoms whose images lie 9.5 Å apart. There, at one mean-value k-point, away from Γ, VASP relaxed 21 defect structures with PBEsol, and then, with r²SCAN, the best at each charge that the defect held. A relaxation stops, often at its first step in the second functional, once it is predicted to gain under 4 meV more in the first or 8 meV in the second, and that gain is counted. One that runs out of steps may have up to 50 meV left. The size correction (after Kumagai and Oba) uses a static permittivity of 8.8.", "Aligned by the mean electrostatic potential, HSE06's valence-band top lies 0.44 eV below r²SCAN's, and its conduction-band bottom 0.20 eV above r²SCAN's, whose gap is 2.30 eV with the supercell's settings. Unless it is said below, a deep level stays put while those edges move, so its depth changes by that edge's shift.", "The level (+2/0) takes more than one electron at once, but there the charge +1 lies 0.09 eV higher, so near that a negative U isn't shown.", "At a charge of −1, it has 3 Zn at 1.96 Å and 1 Cd at 2.19 Å, where S had 3 Zn at 2.35 Å and 1 Cd at 2.51 Å. At a charge of 0, with one unpaired electron and 63% of the atoms' spin on one N, it has 3 Zn at 2.01 Å and 1 Cd at 2.40 Å, where S had 3 Zn at 2.35 Å and 1 Cd at 2.51 Å. At a charge of +2, with one unpaired electron and 69% of the atoms' spin on one N, it has 1 S at 1.66 Å and 2 Zn at 1.93 to 2.09 Å, where S had 3 Zn at 2.35 Å and 1 Cd at 2.51 Å (of which 1 Cd is now 4.58 Å away and 1 Zn is now 4.02 Å away), and lies 1.9 Å off the site, and one Zn atom has moved 0.9 Å off its site.", "These energies put the crystal 18 meV per atom above its competing phases of other formulas, which is within the functional's error, so it is taken as level with them, which narrows the chemical potentials' range or fixes them.", "At a charge of 0 the defect can capture an electron from the conduction-band bottom, which frees 2.35 eV. The atoms then move, by 2.2 amu^½ Å in mass-weighted distance, and give 0.45 eV to phonons, so the emission peaks at 1.90 eV. Of that relaxation, 0.13 eV is the correction for the cell's size, mostly for the ions' polarisation beyond it. The motion and its forces are only those within the cell. By the forces that set off that motion, the phonons' mean energy is 34 meV, and so the Huang–Rhys factor is 13. That makes the band 0.29 eV wide at half its height in the cold, and 0.38 eV at 300 K. The two states' parabolas cross 2.0 eV up, which is the classical barrier to capture without light. Any error in HSE06's gap passes into these energies. Stiff modes rule the phonons' mean energy, so the Huang–Rhys factor is a lower bound. In our tests in GaN, this method's emission peaks were 0.15 to 0.9 eV too low.", "That near the valence-band top, and at so high a charge, (+2/0) may not lie in the gap at all, given the error of the correction for the cell's size.", "At a charge of +3, where it isn't stable, the last carriers may be the band's own, which only so small a cell holds near the defect. The level (+2/0) lies inside r²SCAN's own valence band, and would leave the gap if it moved with that edge to HSE06's. Only the nearest neighbours are listed, so longer bonds may be left out. HSE06 often makes so wide a gap too narrow, by a few tenths of an eV or, in the widest, by over 2 eV, so levels may lie further from one edge or both than is given, and one just inside the true gap may be missed. The edges' error also passes into the formation energies of charged states, and of those with a shallow or localised carrier."]}, "run_times": {"this_property": ["Our DFT code, r²SCAN single point (8 atoms, 54 k-points): 9 s on 4 vCPUs (Intel Xeon).", "Our DFT code, HSE06 single point with band energies (8 atoms, 54 k-points, bands at 1 k-point): 18 s on 16 vCPUs (AMD EPYC).", "Our DFT code, r²SCAN single point with band energies (8 atoms, 108 k-points, bands at 4 k-points): 9 s on 4 vCPUs (AMD EPYC).", "Our DFT code, r²SCAN DFPT Γ-point phonons, permittivity and Born charges with their ground state (8 atoms, 5×5×5 k-mesh, further k-points of its own for the field's response): 16 s on 16 vCPUs (AMD EPYC).", "pydefect, finite-size charge corrections, 33 runs: 2 to 4 s each on 4 vCPUs, summing to 72 s.", "Its runs, timed or not, include those on the perfect crystal, and any on an element, but not those behind its hull of competing phases."]}}